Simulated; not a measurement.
{"formula": "MgSc2SnO6", "space_group": "R3", "property": "infrared spectrum", "method": {"name": "r²SCAN, from the harmonic vibrations at Γ and the Born charges", "program": "dft", "known_error": "In our tests of r²SCAN on 200 measured infrared and Raman lines of 41 crystals, half of the frequencies were within 1.6% and nine in ten within 7%, soft ones worst, but no intensity was compared with a measurement."}, "notes": ["By symmetry, the optical modes are 9A + 9E, seen in both Raman and infrared spectra.", "Only a few kinds of bond are examined in naming a mode's motion, so it may also stretch others.", "The lines are at their harmonic, transverse frequencies. Stability away from Γ wasn't calculated. Intensities are areas, averaged over directions and for a mole of the formula as it's written. A relative one has the largest as 100. Brackets give the direction of the field that is absorbed. Only the main shares of the kinetic energy are given.", "The values leave out spin–orbit coupling.", "The remaining notes are on the crystal's structure and ground state.", "The gap in r²SCAN is typically 20 to 30% too narrow, by our tests."], "structure": {"cell": {"a": 5.295, "c": 14.203}, "sites": [["Mg", "3a", 0, 0, 0], ["Sc", "3a", 0, 0, 0.2128], ["Sc", "3a", 0, 0, 0.7119], ["Sn", "3a", 0, 0, 0.5037], ["O", "9b", 0.0024, 0.704, 0.6043], ["O", "9b", 0.009, 0.3074, 0.1055]], "relaxed_in": "r²SCAN", "starting_structure": "a calculated one from the Alexandria database"}, "values": {"infrared_active_lines": 18, "strongest_line_cm-1": 443, "its_intensity_km_per_mol": 2255, "total_intensity_km_per_mol": 9088, "highest_polar_longitudinal_frequency_cm-1": 718, "lines": [{"frequency_cm-1": 193, "symmetry": "A (∥ c)", "relative_intensity": 0, "raman_active": true, "kinetic_energy": "Sc 48%, Sn 35%"}, {"frequency_cm-1": 235, "symmetry": "E (⊥ c)", "relative_intensity": 2, "raman_active": true, "kinetic_energy": "Sc 42%, Sn 41%"}, {"frequency_cm-1": 274, "symmetry": "E (⊥ c)", "relative_intensity": 12, "raman_active": true, "kinetic_energy": "O 58%, Sc 29%"}, {"frequency_cm-1": 275, "symmetry": "A (∥ c)", "relative_intensity": 6, "raman_active": true, "kinetic_energy": "Sc 59%, Mg 31%"}, {"frequency_cm-1": 293, "symmetry": "A (∥ c)", "relative_intensity": 68, "raman_active": true, "kinetic_energy": "O 70%, Mg 18%"}, {"frequency_cm-1": 296, "symmetry": "E (⊥ c)", "relative_intensity": 1, "raman_active": true, "kinetic_energy": "O 48%, Sc 44%"}, {"frequency_cm-1": 332, "symmetry": "E (⊥ c)", "relative_intensity": 75, "raman_active": true, "kinetic_energy": "O 58%, Mg 30%"}, {"frequency_cm-1": 345, "symmetry": "E (⊥ c)", "relative_intensity": 33, "raman_active": true, "kinetic_energy": "O 46%, Mg 31%, Sc 18%"}, {"frequency_cm-1": 364, "symmetry": "A (∥ c)", "relative_intensity": 0, "raman_active": true, "kinetic_energy": "O 44%, Sc 27%, Mg 19%"}, {"frequency_cm-1": 406, "symmetry": "A (∥ c)", "relative_intensity": 0, "raman_active": true, "kinetic_energy": "O 61%, Sc 27%", "motion": "stretches Sc–O"}, {"frequency_cm-1": 426, "symmetry": "E (⊥ c)", "relative_intensity": 28, "raman_active": true, "kinetic_energy": "O 75%, Sc 16%", "motion": "stretches Sc–O"}, {"frequency_cm-1": 443, "symmetry": "E (⊥ c)", "relative_intensity": 100, "raman_active": true, "kinetic_energy": "O 87%", "motion": "stretches Sn–O and Sc–O"}, {"frequency_cm-1": 446, "symmetry": "A (∥ c)", "relative_intensity": 41, "raman_active": true, "kinetic_energy": "O 95%", "motion": "stretches Sc–O"}, {"frequency_cm-1": 508, "symmetry": "E (⊥ c)", "relative_intensity": 19, "raman_active": true, "kinetic_energy": "O 92%", "motion": "stretches Sc–O"}, {"frequency_cm-1": 523, "symmetry": "A (∥ c)", "relative_intensity": 9, "raman_active": true, "kinetic_energy": "O 95%", "motion": "stretches Sn–O"}, {"frequency_cm-1": 592, "symmetry": "E (⊥ c)", "relative_intensity": 8, "raman_active": true, "kinetic_energy": "O 96%", "motion": "stretches Sn–O and Sc–O"}, {"frequency_cm-1": 597, "symmetry": "A (∥ c)", "relative_intensity": 1, "raman_active": true, "kinetic_energy": "O 99%", "motion": "stretches Sn–O and Sc–O"}, {"frequency_cm-1": 650, "symmetry": "A (∥ c)", "relative_intensity": 0, "raman_active": true, "kinetic_energy": "O 100%", "motion": "stretches Sc–O"}]}, "ground_state": {"method": "r²SCAN", "program": "dft", "energy_above_hull_meV_per_atom": 41, "magnetic_order": "none"}, "notes_on_the_results": {"notes": ["The Born charges, as means over directions and each element's atoms, are 2.19 for Mg, 3.85 for Sc, 3.93 for Sn and −2.30 for O. A line's dipole needn't follow from the mean Born charges, since their principal values run from −3.08 to −1.58 for O."]}, "run_times": {"this_property": ["r²SCAN DFPT Γ-point phonons, permittivity and Born charges with their ground state (10 atoms, 98 k-points, further k-points of its own for the field's response): 18 s on 16 vCPUs (Intel Xeon)."]}}